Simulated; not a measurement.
{"formula": "Ce3IrI3", "space_group": "I4_132", "property": "a calculation that gave no result", "of": {"calculation": "relaxation and ground state"}, "method": {"name": "r²SCAN+rVV10", "program": "dft"}, "structure": {"cell": {"a": 12.48}, "sites": [["Ce", "24g", 0.125, 0.1024, 0.3524], ["Ir", "8a", 0.125, 0.125, 0.125], ["I", "24h", 0.125, 0.385, 0.865]], "relaxed_in": null, "starting_structure": "a calculated one from the Materials Project"}, "notes_on_the_results": {"notes": ["It was stopped before it finished."]}, "run_times": {"relaxation_and_ground_state": ["r²SCAN+rVV10 single point, 6 runs (28 atoms, spin-polarised): from 3.2 min (3×3×3 k-mesh) to 47 min (4×4×4 k-mesh, light settings) on 16 vCPUs, summing to 1.7 h.", "r²SCAN+rVV10 single point, 9 runs (spin-polarised): from 31 min (28 atoms, 4×4×4 k-mesh, light settings) to 3.5 h (56 atoms, 32 k-points, light settings) on 32 vCPUs, summing to 15 h.", "r²SCAN+rVV10 relaxation (28 atoms, 4×4×4 k-mesh, spin-polarised, 7 steps): 25 min on 16 vCPUs (Intel Xeon).", "r²SCAN+rVV10 relaxation, 3 runs (28 atoms, spin-polarised): from 83 min (54 k-points, 7 steps) to 1.7 h (4×4×4 k-mesh, 5 steps) on 32 vCPUs, summing to 4.8 h.", "r²SCAN+rVV10 single point, 2 runs (28 atoms, 4×4×4 k-mesh, light settings): 13 s and 8.1 min (spin-polarised) on 16 vCPUs (AMD EPYC).", "r²SCAN+rVV10 single point, with its SCF unconverged, 9 runs (spin-polarised): from 12 min (28 atoms, 4×4×4 k-mesh, light settings) to 1.9 h (28 atoms, 5×5×5 k-mesh) on 16 vCPUs, summing to 5.6 h.", "r²SCAN+rVV10 relaxation, with its SCF unconverged, 4 runs (28 atoms, spin-polarised): from 24 min (4×4×4 k-mesh) to 66 min (5×5×5 k-mesh) on 16 vCPUs, summing to 2.3 h.", "r²SCAN+rVV10 relaxation, unfinished (28 atoms, 4×4×4 k-mesh, spin-polarised): 5.0 h on 32 vCPUs (AMD EPYC).", "Together these used 966 vCPU-hours."]}}